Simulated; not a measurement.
{"formula": "C4H5AgN2", "space_group": "P2_1/c", "property": "electric field gradients and quadrupole couplings", "method": {"name": "r²SCAN+rVV10", "program": "dft", "known_error": "In our tests on 74 crystals, 83 quadrupole couplings of various elements lay typically 10% from the measured ones, and within 25% four times in five, though small ones can be far off."}, "notes": ["The gradients are for atoms at rest. Vzz is the tensor's principal value of largest size. A coupling is the size of eQVzz/h, for the isotope's tabulated quadrupole moment Q (Stone, IAEA, INDC(NDS)-0833, 2021). A site's number counts its element's sites in the structure's order.", "Our tests had no ²H, and no ¹⁴N in a molecule. Where water or a CH₃, NH₃ or NH₄ group turns, a measured coupling is an average, and can be far smaller.", "The remaining notes are on the crystal's structure and ground state.", "The gap in r²SCAN+rVV10 is typically 20 to 30% too narrow, by our tests."], "caution": "The crystal's structure or ground state is in some doubt; see the notes after the results.", "values": {"sites": {"Ag1": {"Vzz_1e21_V_per_m2": -28.5, "asymmetry": 0.16}, "Ag2": {"Vzz_1e21_V_per_m2": -27.3, "asymmetry": 0.17}, "C1": {"Vzz_1e21_V_per_m2": -2.17, "asymmetry": 0.0}, "C2": {"Vzz_1e21_V_per_m2": -1.94, "asymmetry": 0.25}, "C3": {"Vzz_1e21_V_per_m2": -1.4, "asymmetry": 0.26}, "C4": {"Vzz_1e21_V_per_m2": 0.77, "asymmetry": 0.65}, "N1": {"Vzz_1e21_V_per_m2": 3.38, "asymmetry": 0.62, "Vzz_axis": "at 37° to its shortest bond (to C)", "isotope": "14N", "quadrupole_coupling_size_MHz": 1.67, "highest_NQR_line_MHz": 1.51}, "N2": {"Vzz_1e21_V_per_m2": 3.38, "asymmetry": 0.74, "Vzz_axis": "at 37° to its shortest bond (to C)", "isotope": "14N", "quadrupole_coupling_size_MHz": 1.67, "highest_NQR_line_MHz": 1.56}, "H1": {"Vzz_1e21_V_per_m2": 2.93, "asymmetry": 0.08, "isotope": "2H", "quadrupole_coupling_size_MHz": 0.203, "highest_NQR_line_MHz": 0.156}, "H2": {"Vzz_1e21_V_per_m2": 2.76, "asymmetry": 0.02, "isotope": "2H", "quadrupole_coupling_size_MHz": 0.191, "highest_NQR_line_MHz": 0.144}, "H3": {"Vzz_1e21_V_per_m2": 2.84, "asymmetry": 0.04, "isotope": "2H", "quadrupole_coupling_size_MHz": 0.196, "highest_NQR_line_MHz": 0.149}, "H4": {"Vzz_1e21_V_per_m2": 3.02, "asymmetry": 0.1, "isotope": "2H", "quadrupole_coupling_size_MHz": 0.209, "highest_NQR_line_MHz": 0.162}, "H5": {"Vzz_1e21_V_per_m2": 2.72, "asymmetry": 0.04, "isotope": "2H", "quadrupole_coupling_size_MHz": 0.188, "highest_NQR_line_MHz": 0.143}}}, "structure": {"cell": {"a": 7.372, "b": 5.81, "c": 12.807, "beta": 121.6}, "sites": [["Ag", "2a", 0, 0, 0], ["Ag", "2b", 0.5, 0, 0], ["C", "4e", 0.1565, 0.0655, 0.2717], ["C", "4e", 0.2646, 0.5463, 0.8818], ["C", "4e", 0.2666, 0.7368, 0.2443], ["C", "4e", 0.308, 0.5442, 0.1841], ["N", "4e", 0.1581, 0.5724, 0.685], ["N", "4e", 0.3353, 0.746, 0.3643], ["H", "4e", 0.0805, 0.2317, 0.2492], ["H", "4e", 0.1594, 0.4796, 0.1054], ["H", "4e", 0.3848, 0.0973, 0.7482], ["H", "4e", 0.2975, 0.4918, 0.9704], ["H", "4e", 0.4125, 0.5981, 0.1517]], "relaxed_in": "r²SCAN+rVV10", "starting_structure": "a measured one from the Crystallography Open Database"}, "ground_state": {"method": "r²SCAN+rVV10", "program": "dft", "energy_above_hull_meV_per_atom": 194, "magnetic_order": "none"}, "notes_on_the_results": {"notes": ["By Löwdin's projections, N1's p orbital along the axis of Vzz holds 1.16 electrons, and the two across it 1.44 each on average; N2's p orbital along the axis of Vzz holds 1.16 electrons, and the two across it 1.43 each on average. These counts move charge from anions to cations, so they compare only between sites with like neighbours, and to about 0.03 electron. In our tests such counts followed large changes of a gradient, but not always those of about 10%.", "The remaining notes are on the crystal's structure and ground state.", "Its volume ends 9% smaller and its cell's a ends 7% shorter than in the measured structure from which it began. The calculation leaves out thermal and zero-point expansion."]}, "run_times": {"this_property": ["r²SCAN+rVV10 single point with electric field gradients (48 atoms, 90 k-points): 14 s on 16 vCPUs (AMD EPYC).", "r²SCAN+rVV10 single point (48 atoms, 90 k-points): 22 s on 16 vCPUs (AMD EPYC).", "Together these used 9.6 vCPU-minutes."]}}